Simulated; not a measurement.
{"formula": "AlBO3", "space_group": "R-3c", "property": "orbital make-up of the electronic states", "method": {"name": "r²SCAN, with Löwdin's projections of the states", "program": "our DFT code", "known_error": "In our tests on 61 crystals, our DFT code and VASP agreed within 0.05 eV on a centre and 1 point on a share nine times in ten, but another choice of orbitals often changes a share by 10 to 60% of itself, and typically moves a centre by 0.1 eV, or by 0.3 for an early metal's d and 0.7 for a metal's p."}, "notes": ["Our DFT code projects the states on free atoms' orbitals, made orthogonal by Löwdin's method, and our own script averages over energy, so counts and shares are approximate.", "A shell's centre is the mean energy of the middle 80% of its filled states, over all its element's atoms, and its marks are the means around their 10% and 90% points. Its count includes its share of the bonds, so a formally empty shell has one too.", "What a shell has below the lowest energy that is counted, as in the 2s bands of N, O and F, is left out, so its count can be short.", "Energies are from the valence-band top, and states are counted down to −12 eV. A shell may have gaps between its marks, so its centre is a mean and needn't be a level. Weight in a distant band can pull a mark far out, and the centre too.", "The shares of the highest filled and the lowest empty state are means over any states that are degenerate with them. Those within 0.3 eV can differ, since a flatter band nearby can outweigh that state.", "The rest of the states lies in shells that aren't named, such as most elements' outer s, or in no orbital, as between the atoms.", "The remaining notes are on the crystal's structure and ground state.", "The gap in r²SCAN is typically 20 to 30% too narrow, by our tests."], "structure": {"cell": {"a": 4.465, "c": 13.753}, "sites": [["Al", "6b", 0, 0, 0], ["B", "6a", 0, 0, 0.25], ["O", "18e", 0.3085, 0, 0.25]], "relaxed_in": "r²SCAN", "starting_structure": "a measured one from the Crystallography Open Database"}, "values": {"filled_shells": {"Al 3p": {"electrons_per_atom": 0.7, "centre_eV": -4.59, "lower_mark_eV": -6.8, "upper_mark_eV": -2.2}, "B 2p": {"electrons_per_atom": 1.0, "centre_eV": -5.04, "lower_mark_eV": -6.8, "upper_mark_eV": -2.3}, "O 2p": {"electrons_per_atom": 5.0, "centre_eV": -3.31, "lower_mark_eV": -6.7, "upper_mark_eV": -0.7}}, "shares_within_0.3_eV_of_the_valence_band_top_percent": {"O 2p": 97, "B 2p": 1, "the rest": 1}, "shares_within_0.3_eV_of_the_conduction_band_bottom_percent": {"B 2p": 69, "O 2p": 12, "Al 3p": 1, "the rest": 18}, "shares_of_the_highest_filled_state_percent": {"O 2p": 99, "the rest": 1}, "shares_of_the_lowest_empty_state_percent": {"B 2p": 63, "O 2p": 8, "Al 3p": 1, "the rest": 28}}, "ground_state": {"method": "r²SCAN", "program": "our DFT code", "energy_above_hull_meV_per_atom": 2, "magnetic_order": "none"}, "run_times": {"this_property": ["Our DFT code, r²SCAN single point with density of states (10 atoms, 7×7×7 k-mesh, 15×15×15 k-mesh for the density of states): 6 s on 16 vCPUs (AMD EPYC)."]}}